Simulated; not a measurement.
{"formula": "YCo2RhSi2", "space_group": "Imma", "property": "band gap", "method": {"name": "HSE06, without phonons or spin–orbit coupling", "program": "dft", "known_error": "In our tests HSE06 closed several narrow gaps, of up to 0.3 eV, and an optical one of 0.75 eV. A zero can also be false where the real crystal has a lower symmetry."}, "notes": ["The remaining notes are on the crystal's structure and ground state.", "r²SCAN puts the magnetic metals Cr, Fe and Co too low in energy beside many of their compounds, so one that has been made can seem unstable, most of all where that element is among its competing phases."], "values": {"band_gap_eV": 0.0}, "structure": {"cell": {"a": 6.854, "b": 9.418, "c": 5.237}, "sites": [["Y", "4e", 0, 0.25, 0.7184], ["Co", "8f", 0.2799, 0, 0], ["Rh", "4c", 0.25, 0.25, 0.25], ["Si", "8h", 0, 0.0687, 0.2022]], "relaxed_in": "r²SCAN", "starting_structure": "a calculated one, made by putting other elements into a structure from the Materials Project or the Crystallography Open Database and relaxing it with the learned potential PET-OMat"}, "ground_state": {"method": "r²SCAN", "program": "dft", "energy_above_hull_meV_per_atom": 19, "band_gap_eV": 0.0, "magnetic_order": "none"}, "run_times": {"this_property": ["HSE06 single point with band energies (12 atoms, 5×5×5 k-mesh, bands at 9 k-points): 32 s on 16 vCPUs (AMD EPYC)."]}}